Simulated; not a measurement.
{"formula": "Be3Al2Si6O18", "space_group": "P6/mcc", "property": "the elastic constants, and the bulk, shear and Young's moduli", "method": {"name": "small strains, starting from the crystal as relaxed in SCAN", "program": "VASP 6.6.1", "run_in": "SCAN", "as_run": ["VASP strained the relaxed crystal, in SCAN."], "in_general": "The cell is strained slightly along each independent direction, its atoms are relaxed, and the elastic constants are read from the stresses, in the ground state's own method and magnetic order. The moduli are Hill's means for a dense polycrystal at 0 K. They say how a perfect crystal gives at first, and nothing of when it yields or breaks. Our DFT code, VASP or ABINIT gives the forces and stresses, and our own scripts fit the constants to them. Outside our DFT code they also relax the atoms, and they correct VASP's stress for its cutoff."}, "notes": ["VASP strained the relaxed crystal, in SCAN."], "values": {"bulk_modulus_in_GPa": 188, "shear_modulus_in_GPa": 80, "Young's_modulus_in_GPa": 211}, "structure": {"cell": {"a": 9.197, "c": 9.193}, "sites": [["Be", "6f", 0.5, 0, 0.25], ["Al", "4c", "1/3", "2/3", 0.25], ["Si", "12l", 0.1161, 0.3883, 0], ["O", "12l", 0.0736, 0.7632, 0], ["O", "24m", 0.1455, 0.4992, 0.1455]], "relaxed_in": "SCAN", "starting_structure": "a measured one from the Crystallography Open Database"}, "notes_on_the_results": {"notes": ["Elastic constants in GPa (atoms relaxed under strains of about 1%, x along a and y in the plane of a and b): C₁₁ = 314, C₁₂ = 134, C₁₃ = 127, C₃₃ = 293, C₄₄ = 68.3.", "A polycrystal, by Hill's mean: bulk modulus 188 GPa, shear modulus 80.2 GPa, Young's modulus 211 GPa, Poisson's ratio 0.31."]}, "run_times": {"this_calculation": ["The learned potential PET-OMat, finite-difference Hessian to precondition DFT's relaxation, 5 runs (58 atoms): 12 to 24 s each on 4 vCPUs (AMD EPYC), summing to 86 s.", "VASP, SCAN relaxation in a fixed cell for the elastic constants, 3 runs (58 atoms, 4×4×4 k-mesh): from 12 min (2 steps) to 21 min (4 steps) on 16 vCPUs (Intel Xeon), summing to 54 min.", "VASP, SCAN relaxation in a fixed cell for the elastic constants, 2 runs (58 atoms, 4×4×4 k-mesh): 41 min (6 steps) and 75 min (7 steps) on 32 vCPUs.", "Together these used 77 vCPU-hours."]}}